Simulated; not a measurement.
{"formula": "As2P", "space_group": "Cm", "property": "second-order optical susceptibility", "method": {"name": "r²SCAN perturbation theory to third order, for the electrons at low frequency with the ions held, on the structure from r²SCAN+rVV10", "program": "The DFT code, with our own scripts for the figures over directions", "known_error": "The error of these figures isn't known, since our tests against measurement counted no such run."}, "notes": ["The response has local fields but no excitons, and keeps r²SCAN's own gap, which is about 0.9 eV on its k-mesh, though a mesh can miss the band edges."], "caution": "Some of these results are doubtful; see the notes after them.", "structure": {"cell": {"a": 11.093, "b": 3.514, "c": 8.303, "beta": 121.57}, "sites": [["As", "2a", 0, 0, 0], ["As", "2a", 0.1767, 0, 0.646], ["As", "2a", 0.3685, 0, 0.5766], ["As", "2a", 0.7871, 0, 0.3364], ["P", "2a", 0.5405, 0, 0.2168], ["P", "2a", 0.7522, 0, 0.869]], "relaxed_in": "r²SCAN+rVV10", "starting_structure": "a calculated one from the Alexandria database"}, "values": {"powder_d_pm_per_V": null, "largest_d_with_pump_and_harmonic_polarised_alike_pm_per_V": null}, "ground_state": {"method": "r²SCAN+rVV10", "program": "dft", "energy_above_hull_meV_per_atom": 41, "magnetic_order": "none"}, "notes_on_the_results": {"notes": ["This run failed a check, so its figures are only in these notes, as calculated, and aren't given as values. In r²SCAN+rVV10 the least direct gap is only 0.41 eV, under our limit of 0.7 eV, below which a response of third order depends strongly on the gap, and may not be converged.", "d = χ⁽²⁾/2 in pm/V, with x along a, y along b and z normal to both: d₁₁ = −138, d₃₁ = +116, d₁₃ = −76.9, d₃₃ = +25.6, d₃₂ = +21.0, d₁₂ = −8.48, and symmetry gives the rest.", "Kurtz and Perry's root mean square over orientations, as for a powder, is 119 pm/V. With the pump and its harmonic polarised alike, d reaches 277 pm/V, at θ = 55° from z and φ = 180° from x.", "The electrons' refractive index at low frequency is 3.127 for light polarised at θ = 74° from z and φ = 180° from x; 3.666 along b; 3.752 at θ = 16° from z and φ = 0° from x (x lies along a, and z is normal to a and b). Miller's ratio, the powder's d over the cube of the mean susceptibility of 11.4, is 0.080 pm/V. The run bounds its own numerical error at 0.91 pm/V in an entry of d.", "The remaining notes are on the crystal's structure and ground state.", "In r²SCAN+rVV10, a gap as narrow as this crystal's is often half the real one, or less."]}, "run_times": {"this_property": ["r²SCAN DFPT Raman tensors and χ⁽²⁾ with their ground state (6 atoms, 147 k-points, 720-point k-mesh for the density and further k-points of its own for the field's response): 9.8 min on 16 vCPUs (Intel Xeon)."]}}